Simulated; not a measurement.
{"conductor": "Al (fcc)", "boundary": "Σ9 (114)[1-10] symmetric tilt boundary", "disorientation_deg": 38.9, "series": ["The resistance of grain boundaries in Al (fcc): symmetric tilt about [1-10]", "The resistance of grain boundaries in Al (fcc): the misorientation of the (114) twin, on other planes through [1-10]", "The resistance of the Σ9 (114)[1-10] symmetric tilt boundary in cubic conductors"], "method": "Landauer transmission at zero bias between two semi-infinite perfect crystals, from plane-wave PAW DFT in our DFT code, in r²SCAN, PBEsol and LAK (the meta-GGA of Lebeda, Aschebrock and Kümmel), all on one structure. The junction's potential comes from a slab of 107 atoms, with about 15 Å or more of each crystal, k-points that span 38 Å or more, a Gaussian smearing of 0.1 eV and no search for lower electronic states. The program then solved that slab again with Fermi–Dirac occupations at 300 K, on k-points that it chose for an error of 1% in the resistance (125 inequivalent ones in r²SCAN, where the table of runs counts the first run's). Each crystal's potential comes from a bulk run of its own. The plane waves fade out smoothly around 300 eV in r²SCAN, 300 eV in PBEsol and 570 eV in LAK. The conductance per area, G, is averaged over the electrons' energies at 300 K, with the atoms at rest, and is summed over 622 inequivalent k-points in r²SCAN, which the program refined. With G₁ and G₂ the perfect crystals' ballistic conductances, the specific resistance is 1/G − (1/G₁ + 1/G₂)/2, a formula that takes the arriving electrons' directions to be randomised. 1 fΩ m² is 10⁻¹⁵ Ω m².", "structure_found_by": "The clean boundary is flat, ordered and at 0 K. 1,203 trials on interatomic potentials, ranked by the learned potential PET-MAD, proposed its forms. r²SCAN relaxed the best in a periodic bicrystal, whose boundaries are about 15 Å apart, and this is the lowest that ended soundly, or the simplest that ties with it. It was then set between two perfect crystals at r²SCAN's lattice, which were held at the offset of that bicrystal's grains, and r²SCAN relaxed the 21 Å between them again, in a slab with about 7 Å or more of each.", "tests": "On 15 ordered grain boundaries in 11 conductors, 25 Å of each crystal in the slab changed the resistance by at most 0.5%. Relaxing a region about 10 Å thicker around each of those boundaries changed its resistance by at most 2%. As a second code, SIESTA with TBtrans repeated 200 of our smaller ordered boundaries in PBEsol, on the same structures and by the same formula. Of those, 95 had a guest, and 183 were drawn at random. It gave no result on 2 more. Our DFT code's whole resistance differed from SIESTA's by a median 1.3%, and by at most 20%.", "lab_check": "This method missed its lab check. As a share of what measured polycrystals show for each boundary crossed, which is itself uncertain by up to twofold, the median resistance of clean coincidence boundaries was about 90% in Al, 20% in Cu and 20% in Ni. Against less certain measurements it was about 50% in Au and 80% in Mo. Aluminium's coherent twin resisted 9 times as much as in its one measurement, in each of two programs. Earlier studies by this method missed too, as real boundaries in bulk metals resisted more than the calculated ones.", "results": {"r²SCAN": {"specific_resistance_fOhm_m2": 0.33, "conductance_per_fOhm_m2": 0.9798, "perfect_crystal's_ballistic_conductance_per_fOhm_m2": 1.45, "percent_of_channels_reflected": 32.4, "program's_estimate_of_the_k_sum's_error_in_the_conductance_percent": 0.6}, "PBEsol": {"specific_resistance_fOhm_m2": 0.287, "conductance_per_fOhm_m2": 1.061, "perfect_crystal's_ballistic_conductance_per_fOhm_m2": 1.53, "percent_of_channels_reflected": 30.5, "program's_estimate_of_the_k_sum's_error_in_the_conductance_percent": 0.6}, "LAK": {"specific_resistance_fOhm_m2": 0.341, "conductance_per_fOhm_m2": 0.9579, "perfect_crystal's_ballistic_conductance_per_fOhm_m2": 1.42, "percent_of_channels_reflected": 32.6, "program's_estimate_of_the_k_sum's_error_in_the_conductance_percent": 0.6}}, "range_across_methods_as_percent_of_their_mean": 16.8, "resistivity_that_one_such_boundary_across_a_line_every_10_nm_would_add_uOhm_cm": {"r²SCAN": 3.3, "PBEsol": 2.87, "LAK": 3.41}, "copper_calculated_likewise": {"boundary": "Σ9 (114)[1-10] symmetric tilt boundary", "specific_resistance_fOhm_m2": {"r²SCAN": 0.118, "PBEsol": 0.118, "LAK": 0.122}, "this_boundary's_over_that": {"r²SCAN": 2.8, "PBEsol": 2.4, "LAK": 2.8}}, "the_boundary": {"about": "In r²SCAN, for the clean boundary in the periodic bicrystal. A bond joins atoms within 3.41 Å. An atom is disturbed if its neighbours lie, as a root mean square, over a tenth of the shortest bond from their places in either grain.", "lattice_constants_A": [3.995, 3.995, 3.995], "energy_J_m2": 0.528, "excess_volume_A3_per_A2": 0.39, "repeat's_area_A2": 33.9, "the_boundary's_plane_is": "a mirror", "disturbed_atoms_per_nm2": 32.5, "net_bonds_missing_per_nm2": 8.9, "shortest_distances_A": {"bicrystal": {"Al–Al": 2.62}, "bulk": {"Al–Al": 2.82}}}, "its_electrons": {"method": "r²SCAN", "percent_reflected_at_0.15_eV_below_the_Fermi_level_at_it_and_0.15_eV_above": [30, 33, 33]}, "structure": {"repeat_in_the_plane_A": [[2.8246, 0.0, 0.0], [0.0, 11.984, 0.0]], "lower_crystal": {"fills_the_heights_below_A": 4.196, "vectors_A": [[-2.8246, 0.0, 0.0], [0.0, -11.984, 0.0], [1.4123, -4.6604, 0.4708]], "atoms_A": [["Al", 0.0, 5.992, 7.256]]}, "atoms_between_A": [["Al", 0.0, 9.995, 4.439], ["Al", 1.412, 5.341, 4.904], ["Al", 0.0, 0.668, 5.366], ["Al", 1.412, 8.009, 5.857], ["Al", 0.0, 3.337, 6.294], ["Al", 1.412, 10.661, 6.799], ["Al", 0.0, 6.024, 7.264], ["Al", 1.412, 1.329, 7.692], ["Al", 0.0, 8.687, 8.234], ["Al", 1.412, 4.006, 8.613], ["Al", 0.0, 11.326, 9.17], ["Al", 1.412, 6.707, 9.642], ["Al", 0.0, 1.976, 10.018], ["Al", 1.412, 9.365, 10.639], ["Al", 0.0, 4.665, 10.937], ["Al", 1.412, 11.981, 11.587], ["Al", 0.0, 7.426, 12.051], ["Al", 1.412, 2.599, 12.301], ["Al", 0.0, 10.109, 13.121], ["Al", 1.412, 5.332, 13.201], ["Al", 0.0, 3.184, 14.513], ["Al", 1.412, 0.492, 14.513], ["Al", 1.412, 7.953, 14.513], ["Al", 1.412, 5.332, 15.824], ["Al", 0.0, 10.109, 15.904], ["Al", 1.412, 2.599, 16.724], ["Al", 0.0, 7.426, 16.974], ["Al", 1.412, 11.981, 17.438], ["Al", 0.0, 4.665, 18.088], ["Al", 1.412, 9.365, 18.386], ["Al", 0.0, 1.976, 19.007], ["Al", 1.412, 6.707, 19.383], ["Al", 0.0, 11.326, 19.855], ["Al", 1.412, 4.006, 20.412], ["Al", 0.0, 8.687, 20.791], ["Al", 1.412, 1.329, 21.333], ["Al", 0.0, 6.024, 21.762], ["Al", 1.412, 10.661, 22.226], ["Al", 0.0, 3.337, 22.731], ["Al", 1.412, 8.009, 23.168], ["Al", 0.0, 0.668, 23.659], ["Al", 1.412, 5.341, 24.122], ["Al", 0.0, 9.995, 24.586]], "upper_crystal": {"fills_the_heights_above_A": 24.829, "vectors_A": [[2.8246, 0.0, 0.0], [0.0, 11.984, 0.0], [-1.4123, 4.6604, 0.4708]], "atoms_A": [["Al", 0.0, 5.992, 21.769]]}}, "run_times": ["r²SCAN relaxation between two leads, in our DFT code (73 atoms): 11 s on one H200.", "r²SCAN transmission in our DFT code (107 atoms): 64 s on one H200.", "PBEsol transmission in our DFT code (107 atoms): 46 s on one H200.", "LAK transmission in our DFT code (107 atoms): 69 s on one H200."]}